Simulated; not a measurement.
{"material": "amorphous Be₀.₇Si₀.₃O₁.₃ on monolayer WS₂", "family": "amorphous insulators on monolayer channels", "design": {"channel": "WS2", "host": "Be", "guest": "Si", "share": 0.3, "nitrogen": 0}, "what": "one cell of amorphous Be₀.₇Si₀.₃O₁.₃", "formula": "Be42O78Si18", "method": "Quenched from the melt with the learned potential PET-MAD, which also gave the vibrations, and relaxed with its cell in r²SCAN (our DFT code). The gap with vibrations is from one snapshot, so its difference from the gap at rest is noisy. A gap is at Γ. It passes over one filled level for every 20 anions, and up to as many empty ones that are spread over fewer than ten atoms. The optical permittivity is from r²SCAN in VASP.", "check_against_measurements": {"summary": "This method failed its check, against 20 barriers for holes by photoemission on MoS₂ and WS₂ of one or more layers. A change of insulator was 1.31 eV off (root mean square), where 0.5 was allowed and predicting no change gives 1.28. The values were 1.0 eV off, and the worst, one each of TiO₂ and ZnO, 2.5 eV. Three changes of channel on silica were 0.95 eV off, against 0.57. Six conduction edges by internal photoemission were from 0.4 eV too low to 1.4 eV too high. These figures are from before hydrogen was tethered to the anions in the melt. The channel's gap, which the barrier for electrons subtracts, is unchecked, as are the density, the permittivity and the bonds.", "properties": {}}, "caveats": ["By our own rule, a cell is partly crystallised if its cations' strongest Bragg peak is over half a perfect crystal's. Glassy ones have 0.15 to 0.4 of it, and some lie between.", "The hybrid's gaps of these glasses can miss those of real films by about 2 eV either way. Silica's is 9.9 eV against a measured 8.9 (Afanas'ev and Stesmans, 2000)."], "quench_ps": 13.8, "partly_crystallised": false, "density_g_cm3": 2.24, "optical_permittivity_zz": 2.361, "gap_ev": {"r2scan": 5.559, "hse06": 6.642, "dielectric_dependent_pbe0": 9.121, "dielectric_dependent_pbe0_with_vibrations": 8.801}, "cations": {"Be": {"anions_around": 3.429, "median_bond_angstrom": 1.608}, "Si": {"anions_around": 4.0, "median_bond_angstrom": 1.634}}, "largest_force_left_ev_angstrom": 0.056, "structure_from_learned_potential": {"lattice_angstrom": [[11.58, 0.0, 0.0], [0.0, 11.58, 0.0], [0.0, 0.0, 11.58]], "sites_fractional": [["Be", 0.9318, 0.8418, 0.0078], ["O", 0.9918, 0.5204, 0.6951], ["O", 0.0563, 0.0133, 0.8006], ["Be", 0.1846, 0.0135, 0.379], ["O", 0.7517, 0.3316, 0.9206], ["O", 0.722, 0.4111, 0.2378], ["O", 0.2239, 0.1876, 0.8544], ["O", 0.1905, 0.061, 0.0347], ["Be", 0.0704, 0.0265, 0.9621], ["Be", 0.3872, 0.4245, 0.2492], ["O", 0.8633, 0.2892, 0.1136], ["O", 0.7637, 0.1175, 0.0353], ["O", 0.9839, 0.1927, 0.4106], ["O", 0.1672, 0.5686, 0.3738], ["Be", 0.9183, 0.2729, 0.6505], ["O", 0.1316, 0.3732, 0.74], ["O", 0.6133, 0.1548, 0.8734], ["Be", 0.9868, 0.6153, 0.0857], ["Si", 0.4659, 0.4434, 0.474], ["O", 0.7253, 0.8487, 0.6313], ["O", 0.3567, 0.4231, 0.7732], ["O", 0.1725, 0.5661, 0.8265], ["Be", 0.1947, 0.6083, 0.5184], ["Be", 0.3532, 0.4327, 0.9106], ["Be", 0.7557, 0.2539, 0.0375], ["Be", 0.5124, 0.6649, 0.4122], ["Be", 0.6305, 0.1256, 0.0227], ["Be", 0.2355, 0.0123, 0.5563], ["O", 0.7271, 0.7835, 0.4081], ["O", 0.1314, 0.9143, 0.5973], ["Be", 0.9452, 0.0761, 0.7512], ["O", 0.4914, 0.5791, 0.5181], ["Be", 0.0419, 0.1414, 0.5196], ["O", 0.9778, 0.1195, 0.9814], ["Si", 0.16, 0.9489, 0.7326], ["O", 0.2069, 0.5029, 0.5945], ["Be", 0.1993, 0.1967, 0.371], ["O", 0.4749, 0.781, 0.4799], ["O", 0.7265, 0.7574, 0.8468], ["Be", 0.6946, 0.0502, 0.8169], ["Si", 0.2292, 0.0081, 0.1584], ["O", 0.8537, 0.6716, 0.5772], ["Be", 0.9656, 0.1878, 0.0971], ["Be", 0.6115, 0.9242, 0.1409], ["Be", 0.126, 0.7955, 0.113], ["Si", 0.587, 0.6795, 0.1758], ["O", 0.5434, 0.6257, 0.2956], ["O", 0.4283, 0.3587, 0.5775], ["O", 0.5602, 0.6001, 0.0688], ["O", 0.7779, 0.4761, 0.4559], ["O", 0.1773, 0.1182, 0.4851], ["Be", 0.4714, 0.5268, 0.0118], ["Be", 0.8229, 0.0222, 0.1306], ["O", 0.9172, 0.4998, 0.1174], ["O", 0.0791, 0.6872, 0.5898], ["O", 0.2215, 0.0962, 0.2733], ["Si", 0.3451, 0.8131, 0.43], ["O", 0.8495, 0.344, 0.7254], ["Si", 0.9815, 0.8738, 0.3823], ["Si", 0.4537, 0.3368, 0.7126], ["O", 0.828, 0.062, 0.8133], ["O", 0.364, 0.9633, 0.1372], ["O", 0.2019, 0.7304, 0.0083], ["Be", 0.0312, 0.3162, 0.3933], ["Si", 0.798, 0.7921, 0.5306], ["O", 0.9066, 0.7038, 0.9968], ["O", 0.3984, 0.0757, 0.9288], ["O", 0.0455, 0.994, 0.3689], ["Si", 0.8455, 0.4093, 0.8478], ["O", 0.2909, 0.9441, 0.4466], ["Be", 0.4697, 0.3103, 0.0723], ["Be", 0.9733, 0.1016, 0.3155], ["Si", 0.2231, 0.334, 0.089], ["O", 0.3607, 0.448, 0.378], ["Be", 0.2245, 0.4408, 0.3387], ["Si", 0.0693, 0.6539, 0.3218], ["O", 0.5439, 0.7392, 0.7049], ["O", 0.5745, 0.3905, 0.4108], ["O", 0.9489, 0.601, 0.3713], ["Be", 0.6866, 0.436, 0.3731], ["O", 0.2283, 0.3824, 0.953], ["O", 0.0572, 0.6895, 0.1864], ["O", 0.9052, 0.8788, 0.4988], ["O", 0.5827, 0.3536, 0.7545], ["O", 0.8042, 0.5444, 0.853], ["O", 0.4672, 0.3973, 0.9712], ["O", 0.0986, 0.5431, 0.0337], ["O", 0.3442, 0.5634, 0.9714], ["Si", 0.8572, 0.4009, 0.1938], ["O", 0.1613, 0.8943, 0.1934], ["Be", 0.0615, 0.4765, 0.8072], ["Be", 0.1807, 0.308, 0.8462], ["O", 0.5662, 0.0171, 0.0647], ["Be", 0.8582, 0.0564, 0.9517], ["Be", 0.0854, 0.4435, 0.6186], ["O", 0.0844, 0.7786, 0.3937], ["O", 0.934, 0.3891, 0.3134], ["Be", 0.301, 0.1417, 0.7602], ["O", 0.5315, 0.8134, 0.1593], ["O", 0.1633, 0.3216, 0.3665], ["O", 0.3489, 0.7869, 0.2955], ["O", 0.9982, 0.4027, 0.5108], ["Be", 0.4066, 0.8479, 0.1972], ["Be", 0.4852, 0.1276, 0.843], ["O", 0.3266, 0.2361, 0.0764], ["Be", 0.2846, 0.1439, 0.9697], ["O", 0.0592, 0.8805, 0.993], ["O", 0.9027, 0.8367, 0.2749], ["O", 0.2652, 0.0375, 0.6878], ["O", 0.9734, 0.1558, 0.6366], ["Be", 0.4959, 0.6988, 0.5939], ["O", 0.9391, 0.7203, 0.7804], ["O", 0.9254, 0.0941, 0.1972], ["O", 0.6139, 0.9492, 0.7938], ["Be", 0.1427, 0.7913, 0.5428], ["Be", 0.0216, 0.4266, 0.0353], ["O", 0.7187, 0.9398, 0.2198], ["O", 0.2635, 0.7313, 0.5117], ["Be", 0.1555, 0.8204, 0.9223], ["O", 0.0838, 0.3089, 0.0994], ["O", 0.2637, 0.4239, 0.1921], ["Si", 0.6465, 0.8227, 0.7474], ["O", 0.4873, 0.3752, 0.191], ["O", 0.977, 0.4138, 0.9032], ["Si", 0.8381, 0.6787, 0.873], ["Si", 0.9093, 0.4784, 0.4269], ["Si", 0.764, 0.8174, 0.2745], ["Be", 0.4409, 0.0135, 0.0357], ["Si", 0.2083, 0.5961, 0.9608], ["Si", 0.9662, 0.6527, 0.6613], ["Be", 0.2387, 0.4779, 0.7234], ["O", 0.8476, 0.9348, 0.0272], ["O", 0.4219, 0.1991, 0.7428], ["O", 0.614, 0.2536, 0.0849], ["O", 0.7248, 0.7124, 0.1918], ["Be", 0.6127, 0.3446, 0.1844], ["O", 0.2076, 0.8469, 0.809], ["Be", 0.6445, 0.2879, 0.8474]]}, "structure_after_r2scan": {"lattice_angstrom": [[11.843, -0.067, -0.105], [-0.067, 11.686, -0.05], [-0.105, -0.05, 11.42]], "sites_fractional": [["Be", 0.9316, 0.837, 0.0083], ["O", 0.9937, 0.5187, 0.6882], ["O", 0.0572, 0.0127, 0.8015], ["Be", 0.1813, 0.0131, 0.3774], ["O", 0.7602, 0.3258, 0.9144], ["O", 0.7251, 0.4074, 0.2345], ["O", 0.2236, 0.1912, 0.8529], ["O", 0.1918, 0.0575, 0.0303], ["Be", 0.0693, 0.0224, 0.9627], ["Be", 0.3952, 0.4181, 0.2542], ["O", 0.8658, 0.2826, 0.1122], ["O", 0.7655, 0.1095, 0.0292], ["O", 0.9928, 0.1937, 0.4054], ["O", 0.1705, 0.5716, 0.371], ["Be", 0.915, 0.2593, 0.6547], ["O", 0.1327, 0.3742, 0.7355], ["O", 0.6143, 0.1537, 0.8676], ["Be", 0.9858, 0.6126, 0.084], ["Si", 0.4719, 0.4522, 0.4778], ["O", 0.7291, 0.8424, 0.6335], ["O", 0.3541, 0.4269, 0.774], ["O", 0.1696, 0.5664, 0.8238], ["Be", 0.1973, 0.611, 0.5176], ["Be", 0.345, 0.4375, 0.9125], ["Be", 0.76, 0.2485, 0.0331], ["Be", 0.505, 0.6728, 0.4163], ["Be", 0.6338, 0.126, 0.0247], ["Be", 0.2332, 0.0139, 0.557], ["O", 0.7288, 0.7847, 0.408], ["O", 0.1312, 0.9159, 0.5965], ["Be", 0.9469, 0.0703, 0.7493], ["O", 0.4887, 0.5875, 0.5232], ["Be", 0.0455, 0.1423, 0.5182], ["O", 0.9765, 0.1099, 0.9863], ["Si", 0.1601, 0.9512, 0.734], ["O", 0.2085, 0.5062, 0.5926], ["Be", 0.1987, 0.1971, 0.3693], ["O", 0.4681, 0.7868, 0.4858], ["O", 0.7329, 0.7481, 0.8469], ["Be", 0.6988, 0.0494, 0.8185], ["Si", 0.2302, 0.0071, 0.1568], ["O", 0.8587, 0.6719, 0.574], ["Be", 0.9408, 0.1682, 0.1003], ["Be", 0.6075, 0.9265, 0.1433], ["Be", 0.1242, 0.7946, 0.1136], ["Si", 0.5798, 0.6851, 0.178], ["O", 0.5381, 0.6353, 0.2995], ["O", 0.4382, 0.3654, 0.5805], ["O", 0.5491, 0.6041, 0.0711], ["O", 0.7896, 0.4693, 0.4547], ["O", 0.1767, 0.1183, 0.4857], ["Be", 0.4592, 0.5324, 0.0153], ["Be", 0.8157, 0.0095, 0.1293], ["O", 0.916, 0.4955, 0.1119], ["O", 0.081, 0.6893, 0.5924], ["O", 0.2186, 0.0954, 0.2721], ["Si", 0.3414, 0.8175, 0.432], ["O", 0.8509, 0.3426, 0.7162], ["Si", 0.9799, 0.8715, 0.3822], ["Si", 0.4525, 0.3433, 0.7187], ["O", 0.831, 0.0601, 0.8088], ["O", 0.364, 0.9683, 0.139], ["O", 0.1975, 0.7317, 0.0081], ["Be", 0.0394, 0.3176, 0.3869], ["Si", 0.8019, 0.791, 0.5316], ["O", 0.9075, 0.6996, 0.9989], ["O", 0.4003, 0.0886, 0.9346], ["O", 0.0436, 0.9912, 0.3674], ["Si", 0.8499, 0.4052, 0.8426], ["O", 0.2875, 0.9466, 0.4476], ["Be", 0.4388, 0.3132, 0.0785], ["Be", 0.9718, 0.097, 0.3166], ["Si", 0.2197, 0.3423, 0.0902], ["O", 0.3665, 0.4508, 0.3812], ["Be", 0.2315, 0.4434, 0.3382], ["Si", 0.0706, 0.6531, 0.3213], ["O", 0.5473, 0.741, 0.7111], ["O", 0.5802, 0.4087, 0.4139], ["O", 0.9542, 0.5969, 0.3686], ["Be", 0.6942, 0.4361, 0.3726], ["O", 0.2253, 0.386, 0.9516], ["O", 0.0559, 0.6903, 0.1853], ["O", 0.9064, 0.8782, 0.4997], ["O", 0.5765, 0.3603, 0.7704], ["O", 0.8098, 0.5384, 0.8492], ["O", 0.4517, 0.4015, 0.9829], ["O", 0.0962, 0.5451, 0.0317], ["O", 0.3369, 0.5684, 0.9712], ["Si", 0.8574, 0.3972, 0.1888], ["O", 0.1644, 0.8941, 0.1926], ["Be", 0.0617, 0.4748, 0.8023], ["Be", 0.18, 0.3099, 0.8433], ["O", 0.5647, 0.023, 0.071], ["Be", 0.8592, 0.0468, 0.9491], ["Be", 0.0889, 0.4445, 0.6126], ["O", 0.0812, 0.7785, 0.3941], ["O", 0.9375, 0.386, 0.3073], ["Be", 0.3006, 0.1467, 0.76], ["O", 0.5277, 0.8186, 0.1611], ["O", 0.1699, 0.323, 0.3623], ["O", 0.3484, 0.7916, 0.2956], ["O", 0.0102, 0.4043, 0.5018], ["Be", 0.4055, 0.8531, 0.1982], ["Be", 0.4846, 0.1374, 0.8459], ["O", 0.3163, 0.2405, 0.0793], ["Be", 0.2812, 0.1467, 0.9701], ["O", 0.0558, 0.8776, 0.993], ["O", 0.8995, 0.8322, 0.2737], ["O", 0.2641, 0.0392, 0.6911], ["O", 0.9744, 0.1494, 0.6344], ["Be", 0.4933, 0.7052, 0.5997], ["O", 0.9422, 0.7144, 0.7819], ["O", 0.9112, 0.0837, 0.2027], ["O", 0.6269, 0.9429, 0.8024], ["Be", 0.1414, 0.7923, 0.5428], ["Be", 0.0237, 0.4264, 0.0339], ["O", 0.7189, 0.936, 0.2166], ["O", 0.2607, 0.7356, 0.5114], ["Be", 0.1505, 0.82, 0.9219], ["O", 0.0865, 0.3231, 0.1031], ["O", 0.2745, 0.4289, 0.1918], ["Si", 0.6539, 0.8185, 0.7519], ["O", 0.4885, 0.3541, 0.1988], ["O", 0.9796, 0.4103, 0.8979], ["Si", 0.8424, 0.672, 0.8717], ["Si", 0.9168, 0.4739, 0.4222], ["Si", 0.7632, 0.8153, 0.2731], ["Be", 0.4413, 0.0218, 0.0406], ["Si", 0.2034, 0.5987, 0.96], ["Si", 0.9696, 0.6508, 0.6591], ["Be", 0.2379, 0.4804, 0.7224], ["O", 0.8469, 0.927, 0.0238], ["O", 0.4189, 0.2062, 0.7449], ["O", 0.6318, 0.2532, 0.0795], ["O", 0.7165, 0.7126, 0.1899], ["Be", 0.6147, 0.3399, 0.1765], ["O", 0.2059, 0.8501, 0.8112], ["Be", 0.647, 0.2868, 0.8495]]}, "run_times": ["r²SCAN and HSE06 on the channel in our DFT code, 2 runs (3 to 12 atoms): 22 to 28 s each on 16 vCPUs (AMD EPYC, Intel Xeon).", "melt, quench and vibrations of the glass with PET-MAD, 6 runs (138 atoms): 3,272 to 3,628 s each on 4 vCPUs (AMD EPYC).", "r²SCAN relaxation of the glass in our DFT code, 6 runs (138 atoms): 117 to 315 s each on 16 vCPUs (AMD EPYC).", "levels of the glass in our DFT code, once with HSE06 and twice with dielectric-dependent PBE0, 6 runs (138 atoms): 166 to 280 s each on 16 vCPUs (AMD EPYC, Intel Xeon).", "melt and quench of the film with PET-MAD, 16 runs (159 atoms): 1,668 to 4,202 s each on 4 vCPUs (AMD EPYC, Intel Xeon).", "relaxation of the sheet on the film with PET-MAD and D3, 16 runs (195 atoms): 290 to 954 s each on 4 vCPUs (AMD EPYC, Intel Xeon).", "r²SCAN+rVV10 relaxation of the stack in our DFT code, 16 runs (195 atoms): 58 to 148 s each on 16 vCPUs (AMD EPYC, Intel Xeon)."]}